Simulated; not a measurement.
{"formula": "MgZnSeS", "space_group": "P3m1", "property": "point defect", "of": {"defect": "Li on Mg's site"}, "method": {"name": "HSE06 supercell at one k-point, with the atoms held where r²SCAN left them after a search in PBEsol, and corrected for its size", "program": "VASP 6.6.1, with our DFT code for the band gap and the permittivities, and pydefect 0.10.1 for the correction", "known_error": "Only two deep acceptors' levels were checked, which were 0.06 and 0.13 eV deeper than measured; it binds localised holes less deeply than our study in r²SCAN, by up to 2 eV in the widest gaps."}, "notes": ["Charges from +3 to −1 were calculated, in a supercell of 48 atoms whose images lie 10.4 Å apart. There, at one mean-value k-point, away from Γ, VASP relaxed 18 defect structures with PBEsol, and then, with r²SCAN, the best at each charge that the defect held. A relaxation stops, often at its first step in the second functional, once it is predicted to gain under 4 meV more in the first or 8 meV in the second, and that gain is counted. One that runs out of steps may have up to 50 meV left. The size correction (after Kumagai and Oba) uses a static permittivity of 7.8 to 8.2 by axis.", "This Li has no valence electron left to give once the defect's charge is −1, so at +1 the further holes are on the host's atoms. Only the nearest neighbours are listed, so longer bonds may be left out.", "The remaining notes are on the crystal's structure and ground state.", "The gap in r²SCAN is typically 20 to 30% too narrow, by our tests."], "caution": "Some of these results are doubtful; see the notes after them.", "structure": {"cell": {"a": 3.995, "c": 6.586}, "sites": [["Mg", "1a", 0, 0, 0], ["Zn", "1b", "1/3", "2/3", 0.4793], ["Se", "1b", "1/3", "2/3", 0.8512], ["S", "1a", 0, 0, 0.3727]], "relaxed_in": "r²SCAN", "starting_structure": "a calculated one from the Open Quantum Materials Database"}, "values": {"host_band_gap_eV": 2.86, "stable_charges": null, "transition_levels": [{"charges": "+1/0", "above_valence_band_eV": null, "below_conduction_band_eV": null}, {"charges": "0/-1", "above_valence_band_eV": null, "below_conduction_band_eV": null}]}, "ground_state": {"method": "r²SCAN", "program": "our DFT code", "energy_above_hull_meV_per_atom": 86, "magnetic_order": "none"}, "notes_on_the_results": {"notes": ["VASP then ran HSE06 on four of the defect's structures and on the perfect cell, with the atoms held. Those are the states that were stable in r²SCAN or might become so, and the hybrid hasn't tested any other charge. The valence-band top is the perfect cell's highest level, moved by r²SCAN's step from its k-point to the true top, and the gap of 2.9 eV is HSE06's by our DFT code.", "As the Fermi level rises through the gap, the defect's charge seems to go from +1 to 0, then −1. (+1/0) isn't settled: at a charge of 0, the study in r²SCAN, with self-interaction taken out, traps its hole, and the hybrid binds it less than that study does, and by under 0.6 eV if at all, on a structure from that study. The charge of +1 may not be stable at all, since the state at a charge of 0 may lie lower. (0/−1) isn't settled: at a charge of 0, the study in r²SCAN, with self-interaction taken out, traps its hole, and the hybrid binds it less than that study does, and by under 0.6 eV if at all, on a structure from that study. Whatever that state's energy, the charges +1 and −1 cross 0.47 eV above the valence-band top and 2.39 eV below the conduction-band bottom, so the acceptor level is at least that deep.", "Counting from the valence-band top, the study from r²SCAN's energies, in the same gap, has (0/−1) at 0.86 eV. That study's energy at a charge of 0 isn't plain r²SCAN's, whose self-interaction tends to spread a carrier. The trapped hole's energy is taken from its orbital, as calculated in the same structure without that carrier.", "At a charge of −1, it has 1 S at 2.39 Å and 3 Se at 2.43 Å, where Mg had 1 S at 2.45 Å and 3 Se at 2.51 Å. At a charge of +1, it has 3 Se at 2.40 to 2.47 Å and 1 S at 2.47 Å, where Mg had 1 S at 2.45 Å and 3 Se at 2.51 Å, and 2 S atoms have moved 1.0 to 1.1 Å off their sites, and two S have formed a bond of 2.13 Å.", "With self-interaction taken out, the study in r²SCAN traps a hole 0.86 eV from the valence-band top, at a charge of 0. Methods can differ by half an eV or more on such a carrier, even on one structure.", "These further numbers aren't settled. A state at a charge of 0 isn't counted, since a carrier is bound less than in r²SCAN with its self-interaction taken out. If it is counted, then by HSE06's own states, at +1, 0 and −1, (+1/0) lies 0.44 eV above the valence-band top, and (0/−1) lies 0.51 eV above the valence-band top.", "No starting structure put a second hole into the first one's distortion, so a state with two may lie lower than any here, which would deepen its level or add one.", "HSE06 often makes so wide a gap too narrow, by a few tenths of an eV or, in the widest, by over 2 eV, so levels may lie further from one edge or both than is given, and one just inside the true gap may be missed."]}, "run_times": {"this_property": ["Our DFT code, r²SCAN single point (4 atoms, 144 k-points): 6 s on 4 vCPUs (AMD EPYC).", "Our DFT code, HSE06 single point (4 atoms, 144 k-points): 11 s on 16 vCPUs (AMD EPYC).", "Our DFT code, r²SCAN single point with band energies (4 atoms, 243 k-points, bands at 4 k-points): 6 s on 4 vCPUs (AMD EPYC).", "Our DFT code, r²SCAN DFPT Γ-point phonons, permittivity and Born charges with their ground state (4 atoms, 196 k-points, further k-points of its own for the field's response): 20 s on 4 vCPUs (AMD EPYC).", "pydefect, finite-size charge corrections, 28 runs: 2 to 4 s each on 4 vCPUs, summing to 78 s.", "Its runs, timed or not, include those on the perfect crystal, and the semilocal search for the defect's structures."]}}